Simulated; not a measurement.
{"formula": "Ti4Ni2O", "space_group": "Fd-3m", "property": "relaxed structure and ground state", "method": {"name": "LAK", "program": "VASP 6.6.1", "in_general": "The crystal is relaxed with density functional theory in VASP, a plane-wave PAW code, using LAK, a meta-GGA functional, with spin. DFT starts from a learned potential's guess (PET-MAD or PET-OMat) where that lies near the starting structure, and from the starting structure too where the guess goes far. A few collinear magnetic orders are tried wherever a moment survives, and the relaxation keeps the starting symmetry unless such an order lowers it. All this is at 0 K, for perfectly ordered crystals, without zero-point energy, spin–orbit coupling, a Hubbard U or long-range dispersion forces. VASP gives the energies, forces and stresses, and our own optimiser moves the atoms and the cell, with the stress corrected for the finite cutoff."}, "values": {"volume_Å3_per_atom": 13.34, "density_g_per_cm3": 5.78, "formation_energy_eV_per_atom": -1.088, "band_gap_eV": 0.0, "magnetic_order": "ferromagnetic", "net_spin_moment_μB_per_formula_unit": 3.17, "largest_atomic_spin_moment_μB": 0.59}, "structure": {"origin_choice": 2, "cell": {"a": 11.431}, "sites": [["Ti", "16c", 0, 0, 0], ["Ti", "48f", 0.4414, 0.125, 0.125], ["Ni", "32e", 0.2066, 0.2066, 0.2066], ["O", "16d", 0.5, 0.5, 0.5]], "relaxed_in": "LAK", "starting_structure": "a measured one from the Crystallography Open Database", "before_relaxation": {"space_group": "Fd-3m", "origin_choice": 2, "cell": {"a": 11.328}, "sites": [["Ti", "16c", 0, 0, 0], ["Ti", "48f", 0.437, 0.125, 0.125], ["Ni", "32e", 0.209, 0.209, 0.209], ["O", "16d", 0.5, 0.5, 0.5]]}}, "measured": ["Measured at an unlisted temperature: a = 11.328 Å (Transactions of the Metallurgical Society of AIME 227, 674, 1963; COD 1527849). The relaxed volume is 2.8% larger. In the measured cell, the relaxed fractional coordinates put every atom within 0.05 Å of its measured place."], "notes_on_the_results": {"notes": ["Relaxed Ti₄Ni₂O: space group Fd-3m, 28 atoms in the primitive cell, 13.34 Å³ per atom, 5.78 g/cm³", "Neighbours: Ti1 has 6 Ni at 2.46 Å and 6 Ti at 2.98 Å [icosahedron]. Ti2 has 2 O at 2.13 Å (143° apart), 4 Ni (2 at 2.73 and 2 at 2.99 Å) and 10 Ti (4 at 2.97, 2 at 2.98 and 4 at 3.05 Å). Ni has 9 Ti (3 at 2.46, 3 at 2.73 and 3 at 2.99 Å) and 3 Ni at 2.64 Å. O has 6 Ti at 2.13 Å [OTi₆ octahedron].", "Formation energy: −1.088 eV per atom, from ω-Ti (space group P6/mmm, ferrimagnetic in LAK, unlike the real metal; LAK puts this form 16 meV per atom lower than hcp Ti), ferromagnetic fcc Ni (space group Fm-3m) and O₂ molecules.", "Magnetism: ferromagnetic, with a net moment of 3.17 μB per formula unit (μ₀M = 0.396 T). The pairs that O bridges at over 140° are Ti–O–Ti at 4.26 Å (180°). The moments within atomic spheres, whose radii are about 0.4 of each atom's shortest bond and so grow with it, are Ti2 0.46, Ni 0.59 μB.", "This is the lowest state found from seven collinear starts. On the structure relaxed from parallel spins, rougher runs with fewer k-points give the states these energies in meV per magnetic atom, by the share of pairs that are opposed: parallel, 0; 1/4 of Ni–Ti2 at 2.73 Å, none at 2.99 Å, 1/4 of Ti2–Ti2 at 3.05 Å and 3/4 at 4.26 Å, +17.3; none of Ni–Ti2 at 2.73 Å, all at 2.99 Å, all of Ti2–Ti2 at 3.05 Å and all at 4.26 Å (0.3 μB on Ti and 0.2 μB on Ni), +35. The list leaves out further states, from +35 up. The atoms that count as magnetic here are 3/4 of the Ti and all of the Ni.", "Band gap (LAK): none, so it is a metal. The density of states at the Fermi level, averaged over about 0.1 eV, is 0.47 per eV per atom. Its spin polarisation is 71%, in favour of the majority spin."]}, "run_times": {"this_calculation": ["VASP, LAK single point, 6 runs (28 atoms, light settings): from 21 min (16 k-points, spin-polarised) to 1.9 h (4×4×4 k-mesh, spin-polarised) on 4 vCPUs, summing to 6.5 h.", "VASP, LAK single point, 4 runs (spin-polarised): from 39 min (28 atoms, 4×4×4 k-mesh, light settings) to 3.7 h (56 atoms, 32 k-points, light settings) on 16 vCPUs, summing to 6.5 h.", "VASP, LAK single point (56 atoms, 64 k-points, spin-polarised): 7.1 h on 32 vCPUs (AMD EPYC).", "The learned potential PET-OMat, finite-difference Hessian to precondition DFT's relaxation, 3 runs: from 11 s to 12 s (both of those: 56 atoms) on 4 vCPUs (AMD EPYC), summing to 35 s.", "VASP, LAK relaxation (28 atoms, 4×4×4 k-mesh, spin-polarised, 10 steps): 3.5 h on 16 vCPUs (AMD EPYC).", "VASP, LAK relaxation (56 atoms, 32 k-points, spin-polarised, 6 steps): 5.3 h on 32 vCPUs (AMD EPYC).", "VASP, LAK relaxation, unfinished (56 atoms, 64 k-points, spin-polarised): 5.0 h on 32 vCPUs (AMD EPYC).", "VASP, LAK single point with band energies (28 atoms, 128 k-points, bands at 32 k-points, spin-polarised): 79 min on 16 vCPUs (AMD EPYC).", "Together these used 763 vCPU-hours."]}}